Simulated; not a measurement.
{"formula": "CoPdPt2", "space_group": "P4/mmm", "property": "magnetic ground state among collinear orders", "method": {"name": "r²SCAN", "program": "dft", "known_error": "On metals of V to Ni other than oxides and halides in our tests, it told rightly whether a magnet has a net moment or is an antiferromagnet in 82 of 96, made strong magnets' net moments 14% too large on average, and gave moments to 13 of 22 that have no magnetic order. Its competing phases and elements may have used any of our builds. Put on one zero, their energies agreed within 0.13 meV per atom in nine of ten, but about one magnetic run in fifty ended in another state."}, "notes": ["The moments are spins alone, and a site's is that within a sphere whose radius is about 0.4 of its atom's shortest bond.", "The values with spin–orbit coupling rest on a further run, with no atom moved and the spins started along c. All the others leave it out.", "Moments that are too large can reverse the polarisation's sign, as they do in iron.", "In our tests r²SCAN made most magnetic metals' net moments too large, a few by over half. A weak moment can be several times too large, and even a large one may not be real."], "caution": "Some of these results are doubtful; see the notes after them.", "structure": {"cell": {"a": 2.716, "c": 7.704}, "sites": [["Co", "1a", 0, 0, 0], ["Pd", "1b", 0, 0, 0.5], ["Pt", "2h", 0.5, 0.5, 0.2318]], "relaxed_in": "r²SCAN", "starting_structure": "a calculated one from the Alexandria database"}, "values": {"magnetic_order": "ferromagnetic", "kind_of_order_is_decided_in_this_method": true, "net_moment_μB_per_formula_unit": 3.08, "magnetisation_T": 0.63, "site_moments_μB": {"Co": 2.27, "Pd": 0.23, "Pt": 0.37}, "spin_polarisation_at_fermi_level_percent": -51, "with_spin_orbit": {"sizes_of_spin_moments_μB": {"Co": 2.24, "Pd": 0.21, "Pt": 0.35}, "net_spin_moment_μB_per_formula_unit": 2.99}, "without_it_on_the_same_k_points": {"sizes_of_spin_moments_μB": {"Co": 2.27, "Pd": 0.22, "Pt": 0.36}, "net_spin_moment_μB_per_formula_unit": 3.07}, "list_of_orders": [{"order": "parallel spins", "energy_meV_per_magnetic_atom": 0}, {"order": "spins opposed in none of the Co–Co pairs at 2.72 Å and all at 7.71 Å", "energy_meV_per_magnetic_atom": 12.5}, {"order": "spins opposed in none of the Co–Co pairs at 2.72 Å and half at 7.71 Å", "energy_meV_per_magnetic_atom": 14.6}, {"order": "spins opposed in 1/4 of the Co–Co pairs at 2.72 Å and none at 7.71 Å", "energy_meV_per_magnetic_atom": 81}, {"order": "spins opposed in all of the Co–Co pairs at 2.72 Å and none at 7.71 Å", "energy_meV_per_magnetic_atom": 186}]}, "ground_state": {"method": "r²SCAN", "program": "dft", "energy_above_hull_meV_per_atom": 0}, "notes_on_the_results": {"notes": ["By their coarse meshes of k-points, the list's energies can be several meV off.", "The polarisation is averaged over about 0.1 eV, and is negative since it favours the minority spin.", "This is the lowest state found from 12 collinear starts. The list's distances and energies, per Co, are from rougher runs with fewer k-points, on the structure relaxed from parallel spins. With the two compared states relaxed and with the full k-points, the best other state lies 9.3 meV per Co higher. The list leaves out further states, from +88 up."]}}